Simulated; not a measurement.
{"formula": "Rb2MnO4", "space_group": "Pnma", "property": "refractive index and optical absorption", "method": {"name": "r²SCAN+U by independent particles, moved to HSE06's gap, without excitons, local fields, phonons or spin–orbit coupling", "program": "dft", "known_error": "We have no test on magnets, and in our tests on 54 other crystals with direct gaps over 1.2 eV, it missed the refractive index measured below the gap by 3% on average."}, "notes": ["HSE06 can hold up moments and open a false gap in a compound that is really a metal, as many with one d electron or a mixed valence are.", "The onsets share the error of HSE06's gap. In our tests on 44 magnetic insulators of 3d metals, HSE06 missed the measured gap, mostly an edge of absorption, by 0.7 eV on average, and was usually too wide.", "The remaining notes are on the crystal's structure and ground state.", "In our tests on oxides, the gap in r²SCAN with a U missed measured ones by 0.5 eV on average, and was about as often too wide as too narrow.", "r²SCAN+U can choose the wrong magnetic order, or give one to a crystal that really has none."], "caution": "Some of these results are doubtful; see the notes after them.", "values": {"refractive_index_at_long_wavelengths": 1.84, "electronic_permittivity": 3.4, "refractive_index_at_589_nm": 2.01, "refractive_index_at_589_nm_by_polarisation": {"along a": 2.0, "along b": 2.06, "along c": 1.96}, "birefringence_at_long_wavelengths": 0.036, "birefringence_at_589_nm": 0.108, "abbe_number": null, "onset_of_direct_absorption_at_1_per_μm_eV": 2.09, "onset_above_band_gap_eV": 0.19, "onset_of_direct_absorption_at_10_per_μm_eV": 3.74, "direct_absorption_at_589_nm_per_μm": 1.4, "efficiency_of_an_ideal_solar_cell_0.5_μm_thick_by_direct_absorption_percent": 10.0}, "structure": {"cell": {"a": 7.993, "b": 6.024, "c": 10.67}, "sites": [["Rb", "4c", 0.0163, 0.25, 0.1951], ["Rb", "4c", 0.3338, 0.25, 0.9094], ["Mn", "4c", 0.2661, 0.25, 0.579], ["O", "4c", 0.2066, 0.25, 0.4314], ["O", "4c", 0.4705, 0.25, 0.5848], ["O", "8d", 0.1901, 0.0294, 0.6487]], "relaxed_in": "r²SCAN+U (U = 1.7 eV on Mn)", "starting_structure": "a calculated one from the Materials Project"}, "ground_state": {"method": "r²SCAN+U", "program": "dft", "energy_above_hull_meV_per_atom": 0, "magnetic_order": "ferromagnetic", "kind_of_order_is_decided_in_this_method": false}, "notes_on_the_results": {"notes": ["Every transition is moved up by 1.55 eV, which makes the least direct gap 1.90 eV, as in HSE06. That is also its band gap.", "The transition across r²SCAN+U's least direct gap, at Γ, is forbidden or nearly so: its Kane energy 2|p|²/m is under 0.01 eV. No transition at that point up to 3.0 eV higher has a mean Kane energy of 1 eV.", "Some polarisation reaches 1 per μm at 1.99 eV, and at 2.15 eV all of them do, a spread of 0.16 eV. By axis, it is first reached at 2.15 eV along a, 1.99 eV along b and 2.13 eV along c.", "Up to 9 eV, the mean ε₂, smoothed, has 7 peaks, of which the lowest in energy and the most prominent are 0.49 at 2.3 eV, 3.0 at 4.0 eV, 3.3 at 6.2 eV and 5.3 at 7.8 eV.", "Light of 589 nm lies above the direct gap, so the index there is the real part of a complex one, which we haven't tested and which can change fast with the wavelength. The mean index doesn't rise from 656 nm to 486, where it is 1.93 and 1.88, so it has no Abbe number.", "Sunlight (AM1.5G) offers 16.9 mA/cm² above the band gap of 1.90 eV, of which a film 500 nm thick on a mirror, with no reflection at its front, absorbs 6.9. With only the radiative loss of a perfect absorber with that gap, a film's efficiency would be 10.0%. That is as uncertain as the absorption near the edge.", "The shift exceeds the gap that it corrects, so the strength of the absorption near the edge is uncertain. Where that absorption is strong, the index is uncertain too, even at long wavelengths. In a magnet one shift for all transitions is crude, and those within an ion's own shell, which colour many such crystals, are missing.", "The remaining notes are on the crystal's structure and ground state.", "The magnetic order is undecided, since the lowest states are too close to rank with confidence.", "The gap depends on the order: in r²SCAN+U and on the same k-points, another state, with opposed spins and no net moment, has a gap that is 0.27 eV wider."]}, "run_times": {"this_property": ["HSE06 single point with band energies (28 atoms, 18 k-points, bands at 6 k-points, spin-polarised): 1.8 min on 16 vCPUs (AMD EPYC).", "r²SCAN+U single point with independent-particle optics, 2 runs (28 atoms, 96 k-points, spin-polarised): 62 s (1 k-point for the optics, 54 empty bands) and 22 min (121 empty bands) on 16 vCPUs (AMD EPYC).", "Together these used 6.7 vCPU-hours."]}}